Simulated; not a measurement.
{"formula": "SrIr3Ge7", "space_group": "R-3c", "property": "Mössbauer parameters", "of": {"nucleus": "193Ir"}, "method": {"name": "r²SCAN", "program": "dft", "known_error": "These runs use's own PAW data, which differ from the ground state's."}, "notes": ["Spin–orbit coupling is left out, which can move the gradients at and beside Ir. In our tests it moved some heavy elements' by next to nothing, and Bi's in Bi₂Se₃ by over half."], "values": {"sites": {"Ir": {"isomer_shift_mm_per_s": -0.28, "quadrupole_splitting_mm_per_s": 1.15, "Vzz_1e21_V_per_m2": 6.94, "asymmetry": 0.66, "Vzz_axis": "towards a neighbouring Ge"}}}, "structure": {"cell": {"a": 7.937, "c": 20.9}, "sites": [["Sr", "6b", 0, 0, 0], ["Ir", "18e", 0.3166, 0, 0.25], ["Ge", "6a", 0, 0, 0.25], ["Ge", "36f", 0.0141, 0.2077, 0.1364]], "relaxed_in": "r²SCAN", "starting_structure": "a calculated one from the Alexandria database"}, "ground_state": {"method": "r²SCAN", "program": "dft", "energy_above_hull_meV_per_atom": 5, "magnetic_order": "none"}, "notes_on_the_results": {"notes": ["The parameters are for atoms at rest. Velocities are for the γ ray of 73 keV. The splitting has the sign of eQVzz, for the ground level's tabulated quadrupole moment Q of +751 mb (Stone, IAEA, INDC(NDS)-0833, 2021).", "By Löwdin's projections in the DFT code, Ir's d orbitals hold 8.07 electrons, and dxy + dx²−y² − (dxz + dyz)/2 − dz² is +0.08, with z along the axis of Vzz. These counts move charge from anions to cations, so they compare only between sites with like neighbours, and to about 0.03 electron. A positive imbalance makes Vzz more positive, but uneven p orbitals, which aren't counted, often outweigh it.", "The isomer shift is against Ir metal, from the density at the nucleus by a straight line that is fitted to the measured shifts of 7 sites. So few sites make the known error itself unsure, and five of them are complex ions, which we calculated in salts of our own choice."]}, "run_times": {"this_property": ["r²SCAN single point with electric field gradients (22 atoms, 8×8×8 k-mesh): 2.6 min on 4 vCPUs (Intel Xeon).", "r²SCAN single point with electric field gradients on a coarser k-mesh as a check (22 atoms, 320 k-points): 2.8 min on 4 vCPUs (Intel Xeon).", "r²SCAN single point (22 atoms, 320 k-points): 31 s on 16 vCPUs (Intel Xeon).", "Together these used 30 vCPU-minutes."]}}